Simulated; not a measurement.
{"formula": "CaAg2O4", "space_group": "I4_1/a", "property": "point defect", "of": {"defect": "Ca on Ag's site"}, "method": {"name": "HSE06 supercell at one k-point, with the atoms held where r²SCAN left them after a search in PBEsol, and corrected for its size", "program": "VASP 6.6.1, with our DFT code for the band gap and the permittivities, and pydefect 0.10.1 for the correction"}, "notes": ["Charges from +1 to −1 were calculated, in a supercell of 70 atoms whose images lie 10.1 Å apart. There, at one mean-value k-point, away from Γ, VASP relaxed eight defect structures with PBEsol, and then, with r²SCAN, the best at each charge that the defect held. A relaxation stops, often at its first step in the second functional, once it is predicted to gain under 4 meV more in the first or 8 meV in the second, and that gain is counted. One that runs out of steps may have up to 50 meV left. The size correction (after Kumagai and Oba) uses a static permittivity of 10.5 to 13.5 by axis.", "Only the nearest neighbours are listed, so longer bonds may be left out.", "The remaining notes are on the crystal's structure and ground state.", "In our tests on oxides and fluorides of Cu or Ag that is beyond divalent, the gap in r²SCAN was typically 45 to 65% narrower than HSE06's, which may itself be too wide."], "caution": "Some of these results are doubtful; see the notes after them.", "values": {"host_band_gap_eV": 2.48, "stable_charges": [0, -1], "transition_levels": [{"charges": "0/-1", "above_valence_band_eV": 1.07, "below_conduction_band_eV": 1.41}]}, "structure": {"origin_choice": 2, "cell": {"a": 5.939, "c": 10.056}, "sites": [["Ag", "8c", 0, 0, 0], ["Ca", "4b", 0, 0.25, 0.625], ["O", "16f", 0.1488, 0.0456, 0.8233]], "relaxed_in": "r²SCAN", "starting_structure": "a calculated one from the Materials Project"}, "ground_state": {"method": "r²SCAN", "program": "our DFT code", "energy_above_hull_meV_per_atom": 0, "magnetic_order": "none"}, "notes_on_the_results": {"notes": ["VASP then ran HSE06 on three of the defect's structures and on the perfect cell, with the atoms held. Those are the states that were stable in r²SCAN or might become so, and the hybrid hasn't tested any other charge. The valence-band top is the perfect cell's highest level, moved by r²SCAN's step from its k-point to the true top, and the gap of 2.5 eV is HSE06's by our DFT code.", "As the Fermi level rises through the gap, the defect's charge goes from 0 to −1. (0/−1) lies 1.07 eV above the valence-band top and 1.41 eV below the conduction-band bottom. No positive state was found to be stable in the gap.", "Counting from the valence-band top, the study from r²SCAN's energies, in the same gap, has (0/−1) at 1.40 eV.", "At a charge of −1, it has 4 O at 2.22 Å, where Ag had 4 O at 2.00 Å. At a charge of 0, with one unpaired electron and 80% of the atoms' spin on two O, it has 4 O at 2.21 Å, where Ag had 4 O at 2.00 Å.", "HSE06 often makes so wide a gap too narrow, by a few tenths of an eV or, in the widest, by over 2 eV, so levels may lie further from one edge or both than is given, and one just inside the true gap may be missed.", "The remaining notes are on the crystal's structure and ground state.", "Learned potentials relaxed some other structures of this formula and put them higher, and DFT didn't calculate them, so one may still be lower."], "on_the_method": {"known_error": "This sort of defect wasn't checked systematically, but donors' levels deeper than 0.1 eV were 0.3 eV from measured ones on average, and anion vacancies' 0.5 eV."}}, "run_times": {"this_property": ["Our DFT code, r²SCAN single point (14 atoms, 4×4×4 k-mesh): 6 s on 4 vCPUs (Intel Xeon Platinum 8488C).", "Our DFT code, HSE06 single point with band energies (14 atoms, 5×5×5 k-mesh, bands at 2 k-points): 89 s on 16 vCPUs (Intel Xeon).", "Our DFT code, r²SCAN single point with band energies (14 atoms, 5×5×5 k-mesh, bands at 4 k-points): 15 s on 4 vCPUs (Intel Xeon).", "Our DFT code, r²SCAN DFPT Γ-point phonons, permittivity and Born charges with their ground state (14 atoms, 128 k-points, further k-points of its own for the field's response): 41 s on 16 vCPUs (AMD EPYC).", "pydefect, finite-size charge corrections, 17 runs: 2 to 5 s each on 4 vCPUs (AMD EPYC), summing to 48 s.", "Its runs, timed or not, include those on the perfect crystal, and the semilocal search for the defect's structures."]}}